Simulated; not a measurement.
{"formula": "Pb5Zr4TiO15", "space_group": "Cm", "property": "point defect", "of": {"defect": "Pb on Zr's site", "site": ["Zr", "2a", 0.4455, 0, 0.1115]}, "method": {"name": "HSE06 supercell at one k-point, with the atoms held where r²SCAN left them after a search in PBEsol, and corrected for its size", "program": "VASP 6.6.1, with our DFT code for the band gap and the permittivities, and pydefect 0.10.1 for the correction", "known_error": "This sort of defect wasn't checked systematically, but donors' levels deeper than 0.1 eV were 0.3 eV from measured ones on average, and anion vacancies' 0.5 eV."}, "notes": ["An electron that might trap itself beside it wasn't sought. This Pb has no valence electron left to give once the defect's charge is 0, so at +2 the further holes are on the host's atoms. Only the nearest neighbours are listed, so longer bonds may be left out.", "In such a compound of Pb and Ti, HSE06's gap may be too wide as well as too narrow, and the levels' depths err with it.", "The remaining notes are on the crystal's structure and ground state.", "In a wide-gap oxide of Ti, V, Nb, Ta, Mo or W, the gap in r²SCAN is typically 0 to 15% below the measured edge of absorption, by our tests.", "With spin–orbit coupling a gap in r²SCAN is usually too narrow, so it needn't be nearer the real one than the gap without."], "caution": "Some of these results are doubtful; see the notes after them.", "values": {"host_band_gap_eV": 3.99, "stable_charges": null, "transition_levels": [{"charges": "+2/0", "above_valence_band_eV": null, "below_conduction_band_eV": null}, {"charges": "0/-2", "above_valence_band_eV": 2.34, "below_conduction_band_eV": 1.65}]}, "structure": {"cell": {"a": 5.959, "b": 5.865, "c": 20.567, "beta": 90.74}, "sites": [["Pb", "2a", 0, 0, 0], ["Pb", "2a", 0.0004, 0, 0.204], ["Pb", "2a", -0.0019, 0, 0.7963], ["Pb", "2a", -0.0017, 0, 0.408], ["Pb", "2a", 0.9945, 0, 0.5936], ["Zr", "2a", 0.4425, 0, 0.704], ["Zr", "2a", 0.4457, 0, 0.315], ["Zr", "2a", 0.4443, 0, 0.9077], ["Zr", "2a", 0.4455, 0, 0.1115], ["Ti", "2a", 0.468, 0, 0.5099], ["O", "2a", 0.3956, 0, 0.6049], ["O", "2a", 0.4003, 0, 0.0126], ["O", "2a", 0.4, 0, 0.421], ["O", "2a", 0.3993, 0, 0.8088], ["O", "2a", 0.402, 0, 0.2165], ["O", "4b", 0.1554, 0.2525, 0.5147], ["O", "4b", 0.1613, 0.2368, 0.7122], ["O", "4b", 0.1637, 0.2364, 0.1196], ["O", "4b", 0.1655, 0.2375, 0.3231], ["O", "4b", 0.1624, 0.2363, 0.9157]], "relaxed_in": "r²SCAN", "starting_structure": "a calculated one from the Materials Project"}, "ground_state": {"method": "r²SCAN", "program": "our DFT code", "energy_above_hull_meV_per_atom": 34, "magnetic_order": "none"}, "notes_on_the_results": {"notes": ["Charges from +4 to −2 were calculated, in a supercell of 125 atoms whose images lie 9.3 Å apart. There, at one mean-value k-point, away from Γ, VASP relaxed 26 defect structures with PBEsol, and then, with r²SCAN, the best at each charge that the defect held. A relaxation stops, often at its first step in the second functional, once it is predicted to gain under 4 meV more in the first or 8 meV in the second, and that gain is counted. One that runs out of steps may have up to 50 meV left. The size correction (after Kumagai and Oba) uses a static permittivity of 22 to 62 by axis. Of three sites it is on the one that is lowest at a charge of 0, by 0.01 and 0.01 eV in PBEsol. Its other charges were started only there, and on another site its levels may differ. Of the four sites that Zr has, only three were calculated.", "VASP then ran HSE06 on five of the defect's structures and on the perfect cell, with the atoms held. Those are the states that were stable in r²SCAN or might become so, and the hybrid hasn't tested any other charge. The valence-band top is the perfect cell's highest level, moved by r²SCAN's step from its k-point to the true top, and the gap of 4.0 eV is HSE06's by our DFT code. These values leave out spin–orbit coupling, which narrows the ground state's gap by 0.20 eV.", "The study in r²SCAN has these doubts. A hole traps itself beside it by 0.11 eV, and in the perfect crystal by perhaps 0.29 eV, so the defect hardly binds it, and the energy and levels at a charge of +1 aren't counted. The hybrid ran only on its structures, so a level beside a charge of +1 isn't settled here either.", "As the Fermi level rises through the gap, the defect's charge seems to go from +2 to 0, then −2. (+2/0) isn't settled, and came out 0.03 eV above the valence-band top and 3.97 eV below the conduction-band bottom. It takes more than one electron at once (negative U), and there the charge +1 lies 0.20 eV higher. (0/−2) lies 2.34 eV above the valence-band top and 1.65 eV below the conduction-band bottom. It takes more than one electron at once (negative U), and there the charge −1 lies 0.52 eV higher.", "Counting from the valence-band top, the study from r²SCAN's energies, in the same gap, has (+1/0) at 0.11 eV; (0/−2) at 2.24 eV. That study's energy at a charge of +1 isn't plain r²SCAN's, whose self-interaction tends to spread a carrier. The trapped hole's energy is taken from its orbital, as calculated in the same structure without that carrier. Not all of that study's levels are settled.", "At a charge of 0, it has 6 O at 2.09 to 2.20 Å, where Zr had 6 O at 2.03 to 2.19 Å. At a charge of −2, it has 6 O at 2.31 to 2.53 Å, where Zr had 6 O at 2.03 to 2.19 Å, and lies 0.3 Å off the site, and 3 O atoms have moved 0.7 to 0.8 Å off their sites. At a charge of +2, it has 6 O at 2.04 to 2.45 Å, where Zr had 6 O at 2.03 to 2.19 Å, and lies 0.3 Å off the site, and one O atom has moved 1.6 Å off its site, and two O have formed a bond of 1.50 Å.", "At a charge of +2, HSE06 leaves a force of 0.9 eV/Å, net of any in the perfect cell, on an atom, so that state might gain up to some tenths of an eV by relaxing.", "That near the valence-band top, and at so high a charge, (+2/0) may not lie in the gap at all, given the error of the correction for the cell's size."]}, "run_times": {"this_property": ["Our DFT code, r²SCAN single point (25 atoms, 32 k-points): 38 s on 4 vCPUs (Intel Xeon Platinum 8259CL).", "Our DFT code, HSE06 single point with band energies (25 atoms, 25 k-points, bands at 4 k-points): 3.2 min on 16 vCPUs (AMD EPYC).", "Our DFT code, r²SCAN single point with band energies (25 atoms, 50 k-points, bands at 4 k-points): 32 s on 4 vCPUs (Intel Xeon 6975P-C).", "Our DFT code, r²SCAN DFPT Γ-point phonons, permittivity and Born charges with their ground state (25 atoms, 32 k-points, further k-points of its own for the field's response): 6.8 min on 4 vCPUs (Intel Xeon 6975P-C).", "pydefect, finite-size charge corrections, 35 runs: 3 to 13 s each on 4 vCPUs, summing to 2.3 min.", "Its runs, timed or not, include those on the perfect crystal, and the semilocal search for the defect's structures."]}}